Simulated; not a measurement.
{"formula": "Hf4GeC2Bi", "space_group": "P-6m2", "property": "Bader charges", "method": {"name": "r²SCAN, with Bader's analysis of the density", "program": "our DFT code", "known_error": "In our tests on over 100 crystals, our DFT code's and VASP's mean charges of an element differed by 0.01 e in the median, and by about 0.3 e at most, in perchlorates, where our DFT code's match a calculation with all the electrons."}, "notes": ["Sites are numbered by element in the order of the structure's list, and are given only where an element's atoms differ by 0.05 e or more.", "A Bader charge is not an oxidation state: in a salt it's usually smaller, and in an alloy it also counts how the atoms share the space.", "Our own script averages the atoms' charges, and gives any maximum of the density on a bond between two like atoms of a non-metal or metalloid to those atoms.", "Electrons between the atoms, as in an electride, count as an atom's unless the density has a maximum there.", "The values leave out spin–orbit coupling."], "values": {"mean_charges_e": {"Hf": 1.68, "Ge": -1.22, "C": -2.28, "Bi": -0.92}, "charges_of_unlike_sites_e": {"Hf1": 1.62, "Hf2": 1.73}, "mean_basin_volumes_Å3": {"Hf": 13.6, "Ge": 23.9, "C": 14.5, "Bi": 28.7}}, "structure": {"cell": {"a": 3.364, "c": 13.862}, "sites": [["Hf", "2g", 0, 0, 0.3253], ["Hf", "2h", "1/3", "2/3", 0.1505], ["Ge", "1a", 0, 0, 0], ["C", "2i", "2/3", "1/3", 0.2393], ["Bi", "1d", "1/3", "2/3", 0.5]], "relaxed_in": "r²SCAN", "starting_structure": "a calculated one from the Open Quantum Materials Database"}, "ground_state": {"method": "r²SCAN", "program": "our DFT code", "energy_above_hull_meV_per_atom": 90, "magnetic_order": "none"}, "run_times": {"this_property": ["Our DFT code, r²SCAN single point with Bader charges (8 atoms, 900 k-points): 40 s on 4 vCPUs (AMD EPYC)."]}}